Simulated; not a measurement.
{"material": "amorphous SiO₂/largely crystalline HfO₂ with an oxide layer of 50% Gd and 50% Ge", "family": "dipole layers between amorphous silica and largely crystalline hafnia", "design": {"dopant": "Ge", "codopant": "Gd", "share": 50}, "added_cations_1e14_per_cm2": {"Gd": 3.63, "Ge": 3.63}, "method": "Learned potentials made this structure. NEP89 quenched the two films, and PET-MAD relaxed them, and then, with every mass set to 25 u, melted the middle of the stack at 5000 K, held it at 3200 K for 4.5 ps, cooled it to 1400 K in 9 ps and then to 100 K, and relaxed it. r²SCAN in VASP at 420 eV (PAW, Γ point, dipole correction) then relaxed it for up to 12 steps, towards 0.12 eV/Å. Atoms tagged 0 stayed where the potentials put them, and those tagged 2 moved as one body. A threshold shift is the vacuum step of a blank, which is the same stack with a layer of HfO₂, less this stack's. The learned potential is poor for open 4f shells, so it melted Y in place of Gd, and only the DFT relaxation tells the two apart. There Gd is trivalent, with its 4f electrons held in the core, so their levels are left out of the gap. Our DFT code has no PAW file of Eu, Gd or Yb with 4f in the core, so VASP calculated these cells. The undoped ones are our DFT code's.", "check_against_measurements": "This method missed its check: for six elements, differences between mean shifts were 0.32 V off, where 0.25 was allowed and predicting no change gives 0.44. That supports a large change's direction, and not its size. The other quantities are unchecked. Measured with Gd alone, in other stacks: about −0.35 V from a cap of unknown dose, though +0.11 V without the gate's silicon overlayer (Caraveo-Frescas et al., Applied Physics Letters, 2012). No measured shift was compared for Ge.", "limits": "There is no silicon channel, gate metal or fixed charge, and the layer was put at the interface by hand. The potentials have no explicit long-range electrostatics. PET-MAD's energies favour large dipoles more than r²SCAN's do, so it probably exaggerates differences between layers. The slab's free faces can set its gap. The melt's height is fixed by an assumed volume for each oxide, which the added thickness mostly repeats.", "note": "This is one small glass. Its step scatters from glass to glass by 0.6 to 1.2 V, depending on the layer, so only the mean of many is a prediction. A state's shares are of its weight inside VASP's PAW spheres, and another division would give other shares.", "zero_of_the_shifts": "The blank only adds HfO₂ to HfO₂, which should shift nothing, yet its vacuum step lies 0.26 ± 0.05 V from that of the stack with no layer, for an unknown cause. So the zero of these shifts is unsure by about that much, and those from the blank were mostly more negative than the measured ones.", "threshold_shift_of_all_cells_V": {"mean": -0.28, "standard_error": 0.069, "cells": 125, "mean_from_the_stack_with_no_layer": -0.024}, "r2SCAN": {"vacuum_step_hafnia_less_silica_eV": -1.441, "slab_gap_eV": 4.302, "highest_filled_state_shares": {"O": 0.93, "Si": 0.0, "Hf": 0.06, "Ge": 0.0, "Gd": 0.01}, "lowest_empty_state_shares": {"O": 0.42, "Si": 0.03, "Hf": 0.15, "Ge": 0.25, "Gd": 0.15}, "threshold_shift_V": -0.059, "largest_force_left_eV_per_angstrom": 0.976, "dopants": {"Gd": {"effective_coordination_number": 5.74, "oxygen_bond_angstrom": 2.315, "share_of_its_oxygens_on_Si": 0.25, "share_of_its_oxygens_on_Hf": 0.65}, "Ge": {"effective_coordination_number": 4.21, "oxygen_bond_angstrom": 1.787, "share_of_its_oxygens_on_Si": 0.44, "share_of_its_oxygens_on_Hf": 0.44}}, "Si_O_Si_bridges": 43, "oxygens_on_one_Si": 10, "O_O_bonds": 0}, "structure_from_the_learned_potentials": {"cell_angstrom": [10.5, 10.5, 29.0], "elements": "O Si O O O O Si O O O Si O O O Si O O Si O Si O Si O O O Si O Si Si O Si Si O O O O Si O O O O O Si O O O O O Si Si Si Si O O O O O O O O Si O O Si Si Si O O Si O Si O O Hf O Hf Hf Hf Hf O Hf O Hf Hf O O Hf O Hf O Hf O Hf O O Hf O O O Hf O Hf O O O O O O O O O O Hf O O O O O O O O O O O Hf Hf Hf O Hf O O Hf O O O O Hf O Hf O Hf O O O O O O O Ge O O O Ge Ge Gd O Gd O Gd O O O Gd O Ge O", "tags": "0101000010011010010001010111010000100011110111101101010110111110100100111122112212211212121122221111122122211221212221111222122111121211122221211111111111111111111111", "positions_angstrom": [[2.121, 7.28, 5.15], [6.676, 8.683, 9.88], [10.264, 1.556, 7.885], [7.954, 9.728, 10.048], [2.691, 8.242, 7.639], [8.355, 8.876, 6.704], [4.831, 10.38, 6.033], [0.05, 10.174, 5.924], [7.262, 0.358, 12.286], [6.27, 8.581, 8.272], [0.687, 0.964, 6.661], [4.827, 0.793, 12.843], [1.264, 2.157, 9.801], [10.127, 7.461, 5.521], [1.487, 8.421, 11.271], [0.096, 8.623, 7.936], [5.405, 4.219, 6.299], [6.214, 5.606, 9.877], [1.073, 3.748, 7.489], [0.381, 2.865, 8.644], [3.674, 9.359, 5.455], [8.516, 3.563, 10.308], [3.021, 3.514, 5.626], [9.364, 10.083, 14.264], [0.8, 4.905, 5.166], [5.387, 5.02, 12.749], [6.93, 5.127, 13.259], [4.748, 2.075, 13.819], [0.868, 6.426, 5.733], [7.289, 4.412, 9.699], [1.425, 3.586, 5.914], [3.498, 0.993, 8.256], [4.831, 1.484, 5.559], [4.603, 10.494, 7.626], [3.478, 0.936, 9.854], [6.742, 6.724, 6.542], [9.913, 8.779, 6.474], [4.023, 2.496, 7.858], [1.735, 9.988, 10.844], [2.166, 1.898, 12.095], [9.776, 0.399, 11.765], [8.914, 4.249, 11.71], [6.857, 8.356, 6.786], [5.28, 5.254, 11.152], [3.134, 7.842, 14.956], [9.759, 3.788, 9.304], [6.905, 7.072, 10.162], [1.055, 6.288, 7.352], [2.997, 6.89, 13.62], [8.367, 4.316, 13.237], [1.317, 7.613, 8.242], [10.308, 9.903, 12.971], [0.813, 2.128, 5.511], [5.93, 9.132, 13.835], [2.126, 0.716, 7.404], [1.148, 9.688, 16.609], [4.488, 4.248, 16.493], [6.137, 9.443, 5.79], [8.189, 1.962, 10.375], [1.414, 7.539, 9.882], [5.882, 10.039, 12.519], [2.599, 7.733, 12.269], [4.436, 6.141, 13.451], [5.452, 5.758, 6.913], [8.301, 0.493, 11.067], [3.242, 7.932, 6.121], [4.287, 6.706, 6.306], [5.638, 9.235, 11.064], [4.372, 2.923, 6.315], [5.309, 5.519, 8.519], [2.09, 1.077, 10.695], [1.297, 10.345, 13.557], [4.426, 9.744, 20.18], [7.803, 6.116, 17.753], [2.56, 3.35, 21.829], [4.311, 4.764, 22.315], [4.371, 5.787, 18.375], [9.468, 3.221, 19.66], [4.31, 10.012, 22.329], [6.065, 5.876, 22.035], [6.023, 8.383, 19.669], [9.559, 3.347, 21.833], [0.81, 4.762, 22.315], [2.561, 8.376, 19.78], [2.528, 4.671, 18.238], [2.56, 0.624, 22.033], [9.568, 8.327, 19.721], [4.309, 8.638, 23.8], [0.79, 0.512, 18.467], [7.806, 3.389, 23.788], [4.302, 0.53, 18.462], [0.849, 5.088, 16.31], [9.561, 2.096, 23.417], [2.56, 8.598, 21.845], [4.307, 3.392, 23.786], [0.811, 10.01, 22.329], [7.794, 0.074, 16.392], [7.765, 7.208, 19.503], [0.767, 4.509, 20.099], [0.672, 5.744, 18.352], [5.722, 2.02, 15.126], [7.812, 4.762, 22.318], [0.81, 6.196, 23.846], [7.829, 9.69, 20.147], [4.311, 0.953, 23.845], [6.057, 3.352, 21.831], [6.058, 8.6, 21.845], [9.419, 4.711, 18.276], [7.819, 4.389, 20.292], [0.811, 0.952, 23.847], [0.813, 3.391, 23.786], [0.799, 2.0, 19.852], [2.561, 7.343, 23.424], [6.181, 4.841, 18.387], [7.816, 6.196, 23.849], [9.56, 0.619, 22.037], [6.062, 0.625, 22.035], [0.688, 9.741, 20.183], [9.76, 7.183, 17.902], [5.847, 2.082, 17.865], [9.597, 1.78, 17.875], [9.562, 5.874, 22.031], [9.558, 8.596, 21.844], [4.31, 6.197, 23.844], [6.113, 3.293, 19.738], [7.809, 10.01, 22.331], [6.061, 2.1, 23.416], [9.557, 9.765, 18.267], [2.537, 3.157, 19.7], [7.75, 1.982, 19.74], [2.49, 1.94, 17.851], [2.561, 2.101, 23.414], [4.242, 7.185, 19.891], [2.559, 5.876, 22.03], [0.885, 7.2, 19.838], [4.301, 4.526, 20.104], [7.887, 0.477, 18.406], [7.811, 0.951, 23.85], [9.562, 7.342, 23.424], [0.811, 8.638, 23.8], [6.062, 7.345, 23.426], [4.262, 2.001, 19.868], [7.806, 8.636, 23.802], [7.578, 3.777, 16.369], [4.85, 3.515, 13.095], [2.569, 10.031, 18.669], [7.746, 7.429, 16.255], [9.478, 5.114, 14.125], [0.404, 5.858, 14.76], [8.213, 2.812, 13.73], [0.268, 7.526, 14.988], [5.712, 7.279, 17.824], [1.721, 1.512, 13.738], [5.948, 3.226, 16.442], [6.102, 8.965, 15.959], [2.638, 7.422, 17.732], [8.905, 1.839, 15.39], [4.056, 9.775, 16.609], [2.392, 3.466, 16.201], [3.238, 2.024, 14.553], [0.686, 2.331, 14.89], [0.111, 8.49, 12.176], [9.544, 8.797, 16.101], [1.939, 5.635, 13.878], [2.625, 8.726, 16.42], [6.079, 9.922, 18.282]]}, "structure_after_r2SCAN": {"cell_angstrom": [10.5, 10.5, 29.0], "elements": "O Si O O O O Si O O O Si O O O Si O O Si O Si O Si O O O Si O Si Si O Si Si O O O O Si O O O O O Si O O O O O Si Si Si Si O O O O O O O O Si O O Si Si Si O O Si O Si O O Hf O Hf Hf Hf Hf O Hf O Hf Hf O O Hf O Hf O Hf O Hf O O Hf O O O Hf O Hf O O O O O O O O O O Hf O O O O O O O O O O O Hf Hf Hf O Hf O O Hf O O O O Hf O Hf O Hf O O O O O O O Ge O O O Ge Ge Gd O Gd O Gd O O O Gd O Ge O", "tags": "0101000010011010010001010111010000100011110111101101010110111110100100111122112212211212121122221111122122211221212221111222122111121211122221211111111111111111111111", "positions_angstrom": [[2.121, 7.28, 5.15], [6.629, 8.61, 9.859], [10.264, 1.556, 7.885], [7.892, 9.658, 10.073], [2.691, 8.242, 7.639], [8.355, 8.876, 6.704], [4.831, 10.38, 6.033], [0.05, 10.174, 5.924], [7.091, 0.268, 12.282], [6.27, 8.581, 8.272], [0.687, 0.964, 6.661], [4.605, 0.662, 12.633], [1.289, 2.133, 9.76], [10.127, 7.461, 5.521], [1.407, 8.31, 11.185], [0.096, 8.623, 7.936], [5.405, 4.219, 6.299], [6.203, 5.553, 9.861], [1.073, 3.748, 7.489], [0.381, 2.865, 8.644], [3.674, 9.359, 5.455], [8.479, 3.503, 10.337], [3.021, 3.514, 5.626], [9.079, 9.627, 14.062], [0.8, 4.905, 5.166], [5.206, 4.83, 12.625], [6.709, 4.945, 13.197], [4.492, 1.923, 13.627], [0.868, 6.426, 5.733], [7.29, 4.372, 9.682], [1.425, 3.586, 5.914], [3.498, 0.993, 8.256], [4.831, 1.484, 5.559], [4.603, 10.494, 7.626], [3.439, 0.842, 9.851], [6.742, 6.724, 6.542], [9.913, 8.779, 6.474], [4.023, 2.496, 7.858], [1.589, 9.878, 10.729], [1.954, 1.677, 12.068], [9.645, 0.266, 11.792], [8.814, 4.153, 11.768], [6.857, 8.356, 6.786], [5.194, 5.142, 11.053], [3.006, 7.512, 14.883], [9.754, 3.722, 9.378], [6.886, 7.014, 10.174], [1.055, 6.288, 7.352], [2.83, 6.694, 13.466], [8.21, 4.302, 13.272], [1.317, 7.613, 8.242], [10.132, 9.602, 12.854], [0.813, 2.128, 5.511], [5.609, 8.979, 13.667], [2.126, 0.716, 7.404], [0.497, 9.473, 16.471], [3.902, 3.957, 16.315], [6.137, 9.443, 5.79], [8.108, 1.907, 10.427], [1.403, 7.4, 9.842], [5.682, 9.926, 12.401], [2.513, 7.67, 12.201], [4.238, 5.921, 13.325], [5.452, 5.758, 6.913], [8.175, 0.425, 11.084], [3.242, 7.932, 6.121], [4.287, 6.706, 6.306], [5.517, 9.168, 10.937], [4.372, 2.923, 6.315], [5.309, 5.519, 8.519], [2.011, 0.96, 10.618], [1.115, 9.971, 13.498], [3.815, 9.248, 19.928], [7.193, 5.641, 17.471], [1.917, 2.812, 21.573], [3.667, 4.226, 22.059], [3.758, 5.341, 18.205], [8.86, 2.746, 19.414], [3.666, 9.473, 22.073], [5.421, 5.338, 21.779], [5.387, 7.92, 19.409], [8.916, 2.808, 21.577], [0.166, 4.223, 22.059], [1.91, 7.905, 19.536], [1.914, 4.238, 18.076], [1.916, 0.086, 21.777], [8.893, 7.824, 19.485], [3.666, 8.099, 23.544], [0.119, 0.017, 18.268], [7.163, 2.85, 23.532], [3.622, 0.06, 18.238], [0.438, 4.79, 16.076], [8.918, 1.557, 23.161], [1.916, 8.06, 21.589], [3.663, 2.854, 23.53], [0.168, 9.472, 22.073], [7.276, -0.412, 16.123], [7.122, 6.748, 19.271], [0.147, 4.031, 19.878], [0.068, 5.298, 18.159], [5.524, 1.911, 14.882], [7.169, 4.224, 22.062], [0.166, 5.658, 23.59], [7.163, 9.215, 19.895], [3.667, 0.415, 23.589], [5.414, 2.814, 21.575], [5.414, 8.061, 21.589], [8.866, 4.226, 18.025], [7.223, 3.888, 20.046], [0.167, 0.414, 23.591], [0.17, 2.852, 23.53], [0.155, 1.555, 19.599], [1.917, 6.805, 23.168], [5.544, 4.44, 18.294], [7.172, 5.658, 23.593], [8.916, 0.081, 21.782], [5.419, 0.086, 21.779], [0.001, 9.232, 19.952], [9.128, 6.697, 17.636], [5.323, 1.758, 17.58], [8.973, 1.307, 17.573], [8.918, 5.336, 21.775], [8.915, 8.057, 21.588], [3.667, 5.659, 23.588], [5.5, 2.813, 19.507], [7.165, 9.471, 22.075], [5.417, 1.562, 23.16], [8.887, 9.269, 18.046], [1.932, 2.68, 19.481], [7.151, 1.507, 19.449], [1.936, 1.518, 17.679], [1.918, 1.562, 23.158], [3.588, 6.719, 19.682], [1.916, 5.338, 21.774], [0.223, 6.723, 19.616], [3.658, 4.025, 19.898], [7.248, -0.003, 18.129], [7.167, 0.412, 23.594], [8.918, 6.804, 23.168], [0.167, 8.099, 23.544], [5.419, 6.807, 23.17], [3.692, 1.54, 19.62], [7.162, 8.098, 23.546], [6.856, 3.979, 16.173], [4.597, 3.347, 12.883], [1.908, 9.65, 18.601], [7.089, 7.016, 16.031], [9.152, 5.443, 14.016], [0.24, 5.772, 14.639], [8.197, 2.848, 13.899], [0.398, 7.449, 15.143], [5.034, 6.842, 17.609], [1.525, 1.146, 13.659], [5.421, 3.022, 16.286], [5.329, 8.471, 15.765], [1.932, 7.056, 17.538], [8.608, 1.273, 15.165], [3.273, 9.426, 16.463], [1.876, 3.037, 16.034], [3.028, 1.767, 14.421], [0.378, 1.849, 14.764], [-0.036, 8.257, 11.99], [8.88, 8.312, 15.889], [1.658, 5.522, 13.611], [1.849, 8.287, 16.139], [5.434, 9.499, 17.996]]}, "run_times": ["melt and quench of 2 cells with the learned potential PET-MAD, 64 runs (166 atoms): 2,104 to 4,694 s each on 4 vCPUs (AMD EPYC, Intel Xeon).", "r²SCAN relaxation in VASP, 128 runs (166 atoms): 551 to 18,823 s each on 16 vCPUs (AMD EPYC, Intel Xeon).", "HSE06 single point in VASP, 4 runs (166 atoms): 1,430 to 2,333 s each on 16 vCPUs (AMD EPYC, Intel Xeon)."]}